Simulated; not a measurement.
{"formula": "Rb2TcCl5F", "space_group": "I4mm", "property": "relaxed structure and formation energy", "method": {"name": "r²SCAN+rVV10", "program": "dft"}, "notes": ["A learned potential took the relaxation's first steps, and DFT finished it. No distortion of lower symmetry was looked for, except any that an order of spins or orbitals brings, so the crystal may be unstable against one.", "The hull is built from a list of measured and predicted phases of these elements, in the same method. Most of those were relaxed by a learned potential and then loosely by DFT, which in a few left the potential's cell as it was.", "In our tests the cohesive energies of 22 transition metals missed by 0.4 eV per atom on average, and a compound carries its elements' errors in proportion.", "The density takes Tc's mass number as 98.", "A label such as Cl1 counts that element's sites, in the structure's order.", "The formation energy is relative to bcc Rb, hcp Tc, Cl₂ molecules and F₂ molecules.", "Our list of phases has no other structure of this formula, so none was compared.", "Technetium has no stable isotope, so this crystal is radioactive.", "Its gap is called direct or indirect in the zone of the magnetic cell, which is twice as large as the crystal's primitive cell and folds its bands.", "Without a U, the gap in r²SCAN+rVV10 of a compound with moments on an open d shell can be several times too narrow.", "r²SCAN+rVV10 can choose the wrong magnetic order, or give one to a crystal that really has none."], "structure": {"cell": {"a": 6.923, "c": 9.687}, "sites": [["Rb", "4b", 0, 0.5, 0], ["Tc", "2a", 0, 0, 0.2499], ["Cl", "2a", 0, 0, 0.0073], ["Cl", "8c", 0.2413, 0.2413, 0.2511], ["F", "2a", 0, 0, 0.4499]], "relaxed_in": "r²SCAN+rVV10", "before_relaxation": {"source": "a calculated one from the Alexandria database", "space_group": "I4mm", "cell": {"a": 7.189, "c": 10.039}, "sites": [["Rb", "4b", 0, 0.5, 0], ["Tc", "2a", 0, 0, 0.2492], ["Cl", "2a", 0, 0, 0.0135], ["Cl", "8c", 0.2341, 0.2341, 0.2512], ["F", "2a", 0, 0, 0.4451]]}}, "values": {"formation_energy_eV_per_atom": -1.919, "energy_above_hull_meV_per_atom": 26, "cohesive_energy_eV_per_atom": 3.67, "band_gap_eV": 2.05, "gap_is_direct": false, "least_direct_gap_eV": 2.07, "density_g_per_cm3": 3.33, "volume_Å3_per_atom": 25.8, "magnetic_order": "antiferromagnetic", "kind_of_order_is_decided_in_this_method": true, "net_moment_μB_per_formula_unit": 0.0, "dimensions_of_bonding": 3, "is_polar": true, "nearest_neighbours_Å": {"Tc–F": 1.94, "Tc–Cl": 2.35, "Rb–Cl": 3.44}, "neighbours": {"Rb": "10 Cl (4 at 3.44, 4 at 3.45 and 2 at 3.46 Å) and 2 F at 3.50 Å [RbCl₁₀F₂ cuboctahedron]", "Tc": "1 F at 1.94 Å and 5 Cl (1 at 2.35 and 4 at 2.36 Å) [TcFCl₅ octahedron]", "Cl1": "1 Tc at 2.35 Å and 4 Rb at 3.46 Å", "Cl2": "1 Tc at 2.36 Å and 4 Rb (2 at 3.44 and 2 at 3.45 Å)", "F": "1 Tc at 1.94 Å and 4 Rb at 3.50 Å"}, "lowest_mixture_of_other_formulas": [{"formula": "Rb2TcCl6", "space_group": "Fm-3m", "share_of_atoms": 0.833, "formation_energy_eV_per_atom": -1.752, "structure_is_from": "the Materials Project"}, {"formula": "Rb2TcF6", "space_group": "P-3m1", "share_of_atoms": 0.167, "formation_energy_eV_per_atom": -2.906}], "energy_above_that_mixture_meV_per_atom": 26}, "notes_on_the_results": {"on_the_method": {"known_error": "On compounds with a large volume per atom in our tests, it missed measured formation enthalpies by 0.06 eV per atom and volumes by 1.7% on average. Its competing phases and elements may have used any of our builds. Put on one zero, their energies agreed within 0.13 meV per atom in nine of ten, but about one magnetic run in fifty ended in another state."}}, "run_times": {"relaxation_and_ground_state": ["The learned potential PET-MAD, first guess at the structure, which DFT may not use (9 atoms): 21 s on 4 vCPUs (AMD EPYC).", "r²SCAN+rVV10 single point, 9 runs: from 6 s (9 atoms, 3×3×3 k-mesh, light settings) to 29 s (9 atoms, 192 k-points, spin-polarised) on 4 vCPUs (Intel Xeon), summing to 2.1 min.", "r²SCAN+rVV10 single point (18 atoms, 96 k-points, spin-polarised): 36 s on 16 vCPUs (Intel Xeon).", "r²SCAN+rVV10 relaxation (9 atoms, 75 k-points, spin-polarised, 5 steps): 7 s on 16 vCPUs (AMD EPYC).", "r²SCAN+rVV10 single point with band energies, 2 runs (18 atoms, 96 k-points, spin-polarised): 16 s (bands at 20 k-points) and 29 s (bands at 43 k-points) on 16 vCPUs (AMD EPYC).", "Together these used 33 vCPU-minutes."]}}